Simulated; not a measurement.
{"formula": "SbI3", "space_group": "R-3", "property": "point defect", "of": {"defect": "Te on Sb's site"}, "method": {"name": "r²SCAN+rVV10 supercell at one k-point, searched from several starting structures in PBEsol, corrected for its size, and set against HSE06's band edges", "program": "VASP 6.6.1, with our DFT code for the band edges and the permittivity, and pydefect 0.10.1 for the correction"}, "notes": ["Charges from +1 to −1 were calculated, in a supercell of 48 atoms whose images lie 13.3 Å apart. There, at one mean-value k-point, away from Γ, VASP relaxed eleven defect structures with PBEsol, and then, with r²SCAN+rVV10, the best at each charge that the defect held. A relaxation stops, often at its first step in the second functional, once it is predicted to gain under 4 meV more in the first or 8 meV in the second, and that gain is counted. One that runs out of steps may have up to 50 meV left. The size correction (after Kumagai and Oba) uses a static permittivity of 7 to 22 by axis.", "The remaining notes are on the crystal's structure and ground state.", "The gap of a halide in r²SCAN+rVV10 is typically 25 to 35% too narrow, by our tests.", "With spin–orbit coupling a gap in r²SCAN+rVV10 is usually too narrow, so it needn't be nearer the real one than the gap without."], "caution": "Some of these results are doubtful; see the notes after them.", "values": {"host_band_gap_eV": 2.61, "stable_charges": [1, 0, -1], "transition_levels": [{"charges": "+1/0", "above_valence_band_eV": 1.2, "below_conduction_band_eV": 1.41}, {"charges": "0/-1", "above_valence_band_eV": 1.34, "below_conduction_band_eV": 1.27}], "formation_energy_with_fermi_level_at_valence_band_top_eV": {"+1": 0.66, "0": 1.86, "-1": 3.2}, "formation_energy_with_fermi_level_in_mid_gap_eV": 1.86, "growth_for_these_energies": {"chemical_potentials_from_elements_at_0_K_eV": {"Te": -0.3, "Sb": 0.0}, "in_equilibrium_with": ["elemental Sb", "solid SbTeI from the Materials Project"]}, "unpaired_electrons": {"+1": 0, "0": 1, "-1": 0}, "capture_of_a_carrier": {"charge_before": -1, "captures": "hole", "zero_phonon_line_eV": 1.35, "relaxation_energy_eV": 0.41, "mean_phonon_energy_meV": 9, "huang_rhys_factor": 44.2, "classical_barrier_to_nonradiative_capture_eV": 0.53, "emission_peak_if_radiative_eV": 0.93, "emission_width_at_300_K_eV": 0.35}}, "structure": {"cell": {"a": 7.424, "c": 20.703}, "sites": [["Sb", "6c", 0, 0, 0.1683], ["I", "18f", 0.0058, 0.3366, 0.919]], "relaxed_in": "r²SCAN+rVV10", "starting_structure": "a measured one from the Crystallography Open Database"}, "ground_state": {"method": "r²SCAN+rVV10", "program": "our DFT code", "energy_above_hull_meV_per_atom": 0, "magnetic_order": "none"}, "notes_on_the_results": {"notes": ["Aligned by the mean electrostatic potential, HSE06's valence-band top lies 0.23 eV below r²SCAN+rVV10's, and its conduction-band bottom 0.14 eV above r²SCAN+rVV10's, whose gap is 2.25 eV with the supercell's settings. These values leave out spin–orbit coupling, which narrows the ground state's gap by 0.41 eV. Unless it is said below, a deep level stays put while those edges move, so its depth changes by that edge's shift.", "At a charge of +1, it has 6 I at 2.94 to 3.02 Å, where Sb had 6 I at 3.00 to 3.07 Å. At a charge of 0, with one unpaired electron and 69% of the atoms' spin on one Te and one I, it has 6 I at 2.91 to 3.41 Å, where Sb had 6 I at 3.00 to 3.07 Å. At a charge of −1, it has 4 I at 2.89 to 3.03 Å, where Sb had 6 I at 3.00 to 3.07 Å (of which 2 I are now 3.69 to 3.72 Å away).", "By these energies the crystal can't form from I₂ at 1000 K and 1 bar (−1.06 eV for I), so the growth that needs the least of that gas is taken, whether or not it is the best.", "At a charge of −1 the defect can capture a hole from the valence-band top, which frees 1.35 eV. The atoms then move, by 7.5 amu^½ Å in mass-weighted distance, and give 0.41 eV to phonons, so the emission peaks at 0.93 eV. Of that relaxation, 0.12 eV is the correction for the cell's size, mostly for the ions' polarisation beyond it. The motion and its forces are only those within the cell. By the forces that set off that motion, the phonons' mean energy is 9 meV, and so the Huang–Rhys factor is 44. That makes the band 0.15 eV wide at half its height in the cold, and 0.35 eV at 300 K. The two states' parabolas cross 0.53 eV up, which is the classical barrier to capture without light. Any error in HSE06's gap passes into these energies. Stiff modes rule the phonons' mean energy, so the Huang–Rhys factor is a lower bound. In our tests in GaN, this method's emission peaks were 0.15 to 0.9 eV too low.", "The charge 0 is stable by only 0.07 eV, which is within this method's error, so it may not be stable at all. Only the nearest neighbours are listed, so longer bonds may be left out. HSE06 often makes so wide a gap too narrow, by a few tenths of an eV or, in the widest, by over 2 eV, so levels may lie further from one edge or both than is given, and one just inside the true gap may be missed. The edges' error also passes into the formation energies of charged states, and of those with a shallow or localised carrier."], "on_the_method": {"known_error": "Twenty donors' levels were 0.15 eV from measured ones on average, but the seven deeper than 0.1 eV were 0.4 off and the worst 1.4; formation energies were 0.5 eV off for Schottky and Frenkel pairs, nearly all in halides, and a like calculation of neutral oxygen vacancies was 0.8 eV off."}}, "run_times": {"this_property": ["Our DFT code, r²SCAN single point, 2 runs (8 atoms): 9 s (3×3×3 k-mesh) and 13 s (5×5×5 k-mesh) on 4 vCPUs (AMD EPYC).", "Our DFT code, r²SCAN single point with band energies, 3 runs (8 atoms, 3×3×3 k-mesh): from 11 s (bands at 15 k-points) to 17 s (bands at 51 k-points) on 4 vCPUs (AMD EPYC), summing to 43 s.", "Our DFT code, HSE06 single point with band energies (8 atoms, 3×3×3 k-mesh, bands at 6 k-points): 50 s on 16 vCPUs (AMD EPYC).", "Our DFT code, r²SCAN single point with band energies (8 atoms, 4×4×4 k-mesh, bands at 4 k-points): 12 s on 4 vCPUs (AMD EPYC).", "Our DFT code, r²SCAN DFPT Γ-point phonons, permittivity and Born charges with their ground state (8 atoms, 4×4×4 k-mesh, further k-points of its own for the field's response): 23 s on 16 vCPUs (AMD EPYC).", "pydefect, finite-size charge corrections, 11 runs: 2 s each on 4 vCPUs (Intel Xeon), summing to 22 s.", "Its runs, timed or not, include those on the perfect crystal, and any on an element, but not those behind its hull of competing phases."]}}